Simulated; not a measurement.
{"formula": "Rb2Hg3S4", "space_group": "Ibam", "property": "point defect", "of": {"defect": "Rb on Hg's site", "site": ["Hg", "8g", 0, 0.3435, 0.25]}, "method": {"name": "r²SCAN+rVV10 supercell at one k-point, searched from several starting structures in PBEsol, corrected for its size, and set against HSE06's band edges", "program": "VASP 6.6.1, with our DFT code for the band edges and the permittivity, and pydefect 0.10.1 for the correction"}, "notes": ["Charges from +3 to −1 were calculated, in a supercell of 54 atoms whose images lie 11.3 Å apart. There, at one mean-value k-point, away from Γ, VASP relaxed 18 defect structures with PBEsol, and then, with r²SCAN+rVV10, the best at each charge that the defect held. A relaxation stops, often at its first step in the second functional, once it is predicted to gain under 4 meV more in the first or 8 meV in the second, and that gain is counted. One that runs out of steps may have up to 50 meV left. The size correction (after Kumagai and Oba) uses a static permittivity of 9 to 28 by axis. Of two sites it is on the one that is lowest at a charge of −1, by 0.24 eV in PBEsol. Its other charges were started only there, and on another site its levels may differ.", "This Rb has no valence electron left to give once the defect's charge is −1, so at +1 the further holes are on the host's atoms. Only the nearest neighbours are listed, so longer bonds may be left out.", "The remaining notes are on the crystal's structure and ground state.", "The gap in r²SCAN+rVV10 is typically 20 to 30% too narrow, by our tests."], "caution": "Some of these results are doubtful; see the notes after them.", "structure": {"cell": {"a": 6.2, "b": 11.28, "c": 14.029}, "sites": [["Rb", "8j", 0.2379, 0.3797, 0], ["Hg", "4a", 0, 0, 0.25], ["Hg", "8g", 0, 0.3435, 0.25], ["S", "16k", 0.2256, 0.1316, 0.1354]], "relaxed_in": "r²SCAN+rVV10", "starting_structure": "a calculated one from the Open Quantum Materials Database"}, "values": {"stable_charges": null, "transition_levels": null, "formation_energy_with_fermi_level_at_valence_band_top_eV": null, "formation_energy_with_fermi_level_in_mid_gap_eV": null}, "ground_state": {"method": "r²SCAN+rVV10", "program": "our DFT code", "energy_above_hull_meV_per_atom": 0, "magnetic_order": "none"}, "notes_on_the_results": {"notes": ["The band edges are HSE06's, by our DFT code, 2.7 eV apart. Aligned by the mean electrostatic potential, HSE06's valence-band top lies 0.39 eV below r²SCAN+rVV10's, and its conduction-band bottom 0.24 eV above r²SCAN+rVV10's, whose gap is 2.11 eV with the supercell's settings. These values leave out spin–orbit coupling, which hardly changes the ground state's gap. Unless it is said below, a deep level stays put while those edges move, so its depth changes by that edge's shift.", "The defect's levels aren't settled, since at a charge of +3 and +2 the whole cell rearranged. Started from the same rearrangement, the perfect supercell gains nothing that matters in PBEsol, so the rearrangement is the defect's own, and reaches too far for this cell.", "The study goes on without counting those runs of the defect, so none of the numbers below is settled. That leaves no calculated state at a charge of +3 and +2, though one there may be stable. It may lie far lower, so any formation energy below may be far too high, and any charge beyond those that were calculated is a guess. As the Fermi level rises through the gap, the defect's charge goes from +1 to 0, then −1. (+1/0) isn't settled: it comes out 0.19 eV above the valence-band top and 2.53 eV below the conduction-band bottom, but would move towards the trapped hole's level by as much as that one is too deep. The crossing (+1/−1) doesn't depend on that, and lies 0.51 eV above the valence-band top. (0/−1) lies 0.83 eV above the valence-band top and 1.89 eV below the conduction-band bottom: its hole traps itself on a single S (one with 2 Hg and 4 Rb neighbours). That comes from the closed shell's own orbital, counted from the band edge, which avoids the self-interaction that spreads such a carrier. This level moves with that edge, so HSE06's shift is no part of its depth. A missing state could only deepen the acceptor level.", "At a charge of −1, it has 4 S at 3.01 to 3.38 Å and 5 Hg at 3.53 to 3.61 Å, where Hg had 4 S at 2.36 to 3.20 Å and 5 Hg at 3.53 to 3.75 Å. At a charge of +1, it has 5 S at 2.99 to 3.23 Å, 3 Hg at 3.32 to 3.52 Å and 1 Rb at 3.34 Å, where Hg had 4 S at 2.36 to 3.20 Å and 1 Hg at 3.53 Å, and lies 1.1 Å off the site, and one S atom has moved 1.5 Å off its site, and two S have formed a bond of 2.08 Å. At a charge of 0 the defect has the trapped hole. 48% of its orbital is on one S, with 16% on another S nearby. The first S's 2 bonds to Hg, of 2.52 to 2.71 Å, lengthen by between 0.05 and 0.09 Å, and its 4 bonds to Rb, of 3.01 to 3.32 Å, change by between −0.02 and +0.26 Å. The S moves 0.29 Å relative to those neighbours.", "Formation energy, not settled: 1.06 eV with the Fermi level in mid-gap (1.40 eV at the valence-band top and −0.30 eV at the conduction-band bottom), under the conditions of growth that favour the defect most, with chemical potentials, counted from the elements at 0 K, of −2.06 eV for Rb and −0.43 eV for Hg, in equilibrium with solid Rb₂HgS₂ from our own calculations and solid Rb₂S₃ from the Materials Project. Under the conditions that favour it least, it costs 0.61 eV more. Where the energy is below zero, the defect would form until it had moved the Fermi level.", "At a charge of 0 the defect can capture an electron from the conduction-band bottom, which frees 1.89 eV. Its luminescence isn't settled, since its levels aren't, so these numbers are only for information. The atoms then move, by 7.5 amu^½ Å in mass-weighted distance, and give 0.60 eV to phonons, so the emission peaks at 1.29 eV. Of that relaxation, 0.25 eV is the correction for the cell's size, mostly for the ions' polarisation beyond it. The motion and its forces are only those within the cell. By the forces that set off that motion, the phonons' mean energy is 21 meV, and so the Huang–Rhys factor is 29. That makes the band 0.26 eV wide at half its height in the cold, and 0.43 eV at 300 K. The two states' parabolas cross 0.70 eV up, which is the classical barrier to capture without light. Any error in HSE06's gap passes into these energies.", "At a charge of +3, +2 and −1 at least one starting structure didn't settle, or rearranged the whole cell, and is left out.", "These further numbers aren't settled. States at a charge of +3 and +2 aren't counted, since the whole cell rearranged. If they are counted, then by r²SCAN+rVV10's own states, at +3, +2, +1, 0 and −1, without the trapped one, (+3/−1) lies 0.93 eV above the valence-band top, and the uncounted state at a charge of +2 misses being stable by 1.39 eV."], "on_the_method": {"known_error": "This sort of defect wasn't checked systematically, but donors' levels deeper than 0.1 eV were 0.4 eV from measured ones on average, and anion vacancies' 0.6 eV; formation energies were 0.5 eV off for Schottky and Frenkel pairs, nearly all in halides, and a like calculation of neutral oxygen vacancies was 0.8 eV off."}}, "run_times": {"this_property": ["Our DFT code, r²SCAN single point, 2 runs (18 atoms): 13 s (24 k-points) and 29 s (80 k-points) on 4 vCPUs (Intel Xeon).", "Our DFT code, r²SCAN single point with band energies, 2 runs (18 atoms, 24 k-points): 11 s (bands at 33 k-points) and 16 s (bands at 59 k-points) on 16 vCPUs (Intel Xeon).", "Our DFT code, r²SCAN single point with band energies (18 atoms, 45 k-points, bands at 4 k-points): 19 s on 4 vCPUs (Intel Xeon).", "Our DFT code, HSE06 single point with band energies (18 atoms, 24 k-points, bands at 2 k-points): 3.3 min on 16 vCPUs (Intel Xeon).", "Our DFT code, r²SCAN DFPT Γ-point phonons, permittivity and Born charges with their ground state (18 atoms, 45 k-points, further k-points of its own for the field's response): 2.4 min on 16 vCPUs (Intel Xeon).", "pydefect, finite-size charge corrections, 27 runs: 2 to 5 s each on 4 vCPUs, summing to 72 s.", "Its runs, timed or not, include those on the perfect crystal, and any on an element, but not those behind its hull of competing phases."]}}